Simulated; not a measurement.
{"formula": "Ca4GaBi", "space_group": "C2/c", "property": "magnetic moments under pressure", "method": {"name": "r²SCAN, from cells of slightly less and more volume with the shape and atoms relaxed, at 0 K", "program": "dft", "known_error": "In our tests of r²SCAN on three strongly magnetic metals, the net moment's fall with pressure was within 12% of the measured one in two of them, but three times too small in YFe₂, and in 29 crystals whose d ln m/d ln V was 1 or more, another meta-GGA found no magnetic order in half, and typically differed by a factor of two in the rest."}, "notes": ["The values leave out spin–orbit coupling."], "caution": "Some of these results are doubtful; see the notes after them.", "structure": {"cell": {"a": 9.75, "b": 14.113, "c": 6.686, "beta": 120.11}, "sites": [["Ca", "8f", 0.117, 0.1728, 0.0881], ["Ca", "8f", 0.2103, 0.4373, 0.2915], ["Ga", "4e", 0, 0.0008, 0.25], ["Bi", "4e", 0, 0.6349, 0.25]], "relaxed_in": "r²SCAN", "starting_structure": "a calculated one from the Alexandria database"}, "values": {"log_moment_slope_with_log_volume": -0.09, "hydrostatic_bulk_modulus_GPa": 26.3}, "ground_state": {"method": "r²SCAN", "program": "dft", "energy_above_hull_meV_per_atom": 56, "magnetic_order": "ferromagnetic", "kind_of_order_is_decided_in_this_method": false}, "notes_on_the_results": {"notes": ["With 2% less and more volume (steps of 0.02 in ln V), and the shape and atoms relaxed, in the same magnetic order, the pressure changes by +0.54 and −0.51 GPa, which is a bulk modulus of 26.3 GPa. Each 1% of volume changes a by 0.43%, b by 0.33% and c by 0.44%, and the angles too.", "The integral of the spin density's size, which is 0.18 μB per atom, changes by +0.20% when squeezed and by −0.17% when stretched, so d ln m/d ln V is −0.09. The net moment changes by +0.003 and −0.003 μB per formula unit.", "Its elastic constants didn't settle whether the structure is mechanically stable, and these results are for it with its symmetry kept.", "The remaining notes are on the crystal's structure and ground state.", "The magnetic order is undecided, since a rougher run with opposed spins, which are slight within the atomic spheres, ended near or below parallel spins and wasn't followed up. DFT often gives a metal weak moments that the real one lacks, so this one's may not be real."]}, "run_times": {"this_property": ["r²SCAN relaxation in a fixed cell, 7 runs (12 atoms, 240 k-points, spin-polarised): from 75 s (1 step) to 3.5 min (4 steps) on 16 vCPUs (Intel Xeon), summing to 15 min."]}}